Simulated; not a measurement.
{"formula": "CaFeNiAs2", "space_group": "I-4m2", "property": "magnetic ground state among collinear orders", "method": {"name": "r²SCAN", "program": "dft", "known_error": "On metals of V to Ni other than oxides and halides in our tests, it told rightly whether a magnet has a net moment or is an antiferromagnet in 82 of 96, made strong magnets' net moments 14% too large on average, and gave moments to 13 of 22 that have no magnetic order. Its competing phases and elements may have used any of our builds. Put on one zero, their energies agreed within 0.13 meV per atom in nine of ten, but about one magnetic run in fifty ended in another state."}, "notes": ["The moments are spins alone, and a site's is that within a sphere whose radius is about 0.4 of its atom's shortest bond.", "r²SCAN puts the magnetic metals Cr, Fe and Co too low in energy beside many of their compounds, so one that has been made can seem unstable, most of all where that element is among its competing phases.", "Plain r²SCAN's moments in the antiferromagnetic metals that we tested were about right where the measured ones are large, but 1 to 2 μB too high where those are about 2 μB or less. Plain r²SCAN also gives moments, small or large, to many metals that have no magnetic order."], "caution": "Some of these results are doubtful; see the notes after them.", "structure": {"cell": {"a": 3.988, "c": 10.929}, "sites": [["Ca", "2a", 0, 0, 0], ["Fe", "2c", 0, 0.5, 0.25], ["Ni", "2d", 0, 0.5, 0.75], ["As", "4e", 0, 0, 0.3647]], "relaxed_in": "r²SCAN", "starting_structure": "a calculated one from the Open Quantum Materials Database"}, "values": {"magnetic_order": "antiferromagnetic", "kind_of_order_is_decided_in_this_method": true, "net_moment_μB_per_formula_unit": 0.0, "site_moments_μB": {"Fe": [2.59, -2.59]}, "list_of_orders": [{"order": "the ground state's order (spins opposed in all of the Fe–Fe pairs at 3.99 Å and half at 6.15 Å)", "energy_meV_per_magnetic_atom": -170}, {"order": "parallel spins", "energy_meV_per_magnetic_atom": 0}, {"order": "spins opposed in half of the Fe–Fe pairs at 3.99 Å and half at 6.15 Å", "energy_meV_per_magnetic_atom": 2.1}, {"order": "spins opposed in none of the Fe–Fe pairs at 3.99 Å and all at 6.15 Å", "energy_meV_per_magnetic_atom": 3.1}]}, "measured": ["Measured on CaFeNiAs2 (alloy, I4/mmm): saturation moment per atom 0.04 μB (1.8 K, SQUID magnetization isotherm)."], "ground_state": {"method": "r²SCAN", "program": "dft", "energy_above_hull_meV_per_atom": 12}, "notes_on_the_results": {"notes": ["By their coarse meshes of k-points, the list's energies can be several meV off.", "Spins are opposed in all of the Fe–Fe pairs at 3.99 Å and in none at 5.64 Å. The spins form alternating (110) layers, 2.8 Å apart.", "This is the lowest state found from nine collinear starts. The list's distances and energies, per Fe, are from rougher runs with fewer k-points, on one structure close to the final one. With the two compared states relaxed and with the full k-points, this state lies 147 meV per Fe below parallel spins."]}}